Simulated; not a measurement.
{"formula": "KMnPaSe4", "space_group": "P2_1/m", "property": "relaxed structure and formation energy", "method": {"name": "r²SCAN+rVV10", "program": "dft", "known_error": "On compounds of Pa to Cm in our tests, with or without rVV10, it missed over 50 measured formation enthalpies by 0.07 to 0.08 eV per atom and 147 volumes by 2.2% on average. Its competing phases and elements may have used any of our builds. Put on one zero, their energies agreed within 0.13 meV per atom in nine of ten, but about one magnetic run in fifty ended in another state."}, "notes": ["A learned potential took the relaxation's first steps, and DFT finished it. No distortion of lower symmetry was looked for, except any that an order of spins or orbitals brings, so the crystal may be unstable against one.", "The values with spin–orbit coupling rest on a further run, with no atom moved and the spins started along c. All the others leave it out. With Pa to Cm we haven't tested the coupling's effect on the formation energy against measurement, and it can differ much between functionals and between programs.", "The hull is built from a list of measured and predicted phases of these elements, in the same method. Most of those were relaxed by a learned potential and then loosely by DFT, which in a few left the potential's cell as it was.", "In our tests the cohesive energies of 22 transition metals missed by 0.4 eV per atom on average, and a compound carries its elements' errors in proportion.", "In our tests the cohesive energies of Th to Cm missed by up to 1 eV per atom.", "A label such as Se1 counts that element's sites, in the structure's order.", "Our list of phases has no other structure of this formula, so none was compared.", "Few compounds of Pa have been made, so a missing competing phase is likelier than usual.", "Protactinium has no stable isotope, so this crystal is radioactive.", "Without a U, the gap in r²SCAN+rVV10 of a compound with moments on an open d shell can be several times too narrow.", "With spin–orbit coupling a gap in r²SCAN+rVV10 is usually too narrow, so it needn't be nearer the real one than the gap without.", "r²SCAN+rVV10 can choose the wrong magnetic order, or give one to a crystal that really has none."], "structure": {"cell": {"a": 6.74, "b": 6.767, "c": 8.983, "beta": 109.61}, "sites": [["K", "2e", 0.2611, 0.25, 0.4493], ["Mn", "2e", 0.7294, 0.25, 0.8247], ["Pa", "2e", 0.2689, 0.25, 0.9442], ["Se", "2e", 0.9431, 0.25, 0.6559], ["Se", "2e", 0.9689, 0.25, 0.0951], ["Se", "4f", 0.4683, 0.5147, 0.7922]], "relaxed_in": "r²SCAN+rVV10", "before_relaxation": {"source": "a calculated one from the Alexandria database", "space_group": "P2_1/m", "cell": {"a": 6.775, "b": 6.801, "c": 9.268, "beta": 109.3}, "sites": [["K", "2e", 0.2459, 0.25, 0.4489], ["Mn", "2e", 0.7302, 0.25, 0.8333], ["Pa", "2e", 0.2703, 0.25, 0.9474], ["Se", "2e", 0.9415, 0.25, 0.6683], ["Se", "2e", 0.9653, 0.25, 0.0931], ["Se", "4f", 0.4713, 0.5131, 0.7964]]}}, "values": {"formation_energy_eV_per_atom": -1.329, "energy_above_hull_meV_per_atom": 60, "cohesive_energy_eV_per_atom": 4.48, "band_gap_eV": 0.56, "gap_is_direct": false, "least_direct_gap_eV": 0.63, "density_g_per_cm3": 5.52, "volume_Å3_per_atom": 27.56, "magnetic_order": "antiferromagnetic", "kind_of_order_is_decided_in_this_method": true, "net_moment_μB_per_formula_unit": 0.0, "formation_energy_with_spin_orbit_eV_per_atom": -1.337, "band_gap_with_spin_orbit_eV": 0.44, "dimensions_of_bonding": 3, "is_polar": false, "nearest_neighbours_Å": {"Mn–Se": 2.42, "Pa–Se": 2.78, "K–Se": 3.13}, "neighbours": {"K": "8 Se at 3.13 to 3.66 Å [1 more Se at 4.34 Å]", "Mn": "4 Se (2 at 2.42 and 2 at 2.46 Å) and 1 Pa at 3.43 Å [MnSe₄ tetrahedron, angles 94 to 119°]", "Pa": "8 Se (6 at 2.78 to 2.91 and 2 at 3.71 Å) and 2 Mn at 3.43 and 3.61 Å [1 more Se at 4.45 Å]", "Se1": "1 Mn at 2.42 Å, 1 Pa at 2.78 Å and 3 K (1 at 3.27 and 2 at 3.66 Å)", "Se2": "1 Mn at 2.42 Å, 3 Pa (1 at 2.79 and 2 at 3.71 Å) and 1 K at 3.13 Å", "Se3": "1 Mn at 2.46 Å, 2 Pa at 2.85 and 2.91 Å and 2 K at 3.43 and 3.64 Å"}, "shortest_distances_of_other_pairs_Å": {"K–Mn": 3.77}, "lowest_mixture_of_other_formulas": [{"formula": "KPa2Se5", "space_group": "I4/mcm", "share_of_atoms": 0.457, "formation_energy_eV_per_atom": -1.639, "structure_is_from": "Alexandria"}, {"formula": "MnSe", "space_group": "P6_3/mmc", "share_of_atoms": 0.229, "formation_energy_eV_per_atom": -0.93, "structure_is_from": "the Materials Project"}, {"formula": "K3PaSe4", "space_group": "P2/c", "share_of_atoms": 0.229, "formation_energy_eV_per_atom": -1.612, "structure_is_by_analogy": true}, {"formula": "MnSe2", "space_group": "P-3m1", "share_of_atoms": 0.086, "formation_energy_eV_per_atom": -0.685, "structure_is_by_analogy": true}], "energy_above_that_mixture_meV_per_atom": 60}, "notes_on_the_results": {"notes": ["Through its 4 Se, Mn shares edges with 4 Pa. Through its 8 Se, Pa shares edges with 4 Mn and 4 Pa, and corners with 2 Pa. That count leaves out K.", "The formation energy is relative to bcc K, antiferromagnetic δ-Mn (lower in r²SCAN+rVV10 than its usual form), tetragonal Pa and trigonal Se.", "The MnSe₂ in the mixture lies 50 meV per atom below a measured form, which is in space group Pa-3 (COD 1010097).", "The band gap is indirect, from Γ to the zone-boundary point k = (0, 0.5, 0). The least direct gap lies at the zone-boundary point k = (0.5, 0, −0.5). Here k is in the reciprocal axes of the conventional cell.", "Spin–orbit coupling changes the gap by at most a third, and on average narrows the direct gaps by under a third of the least one, so the bands are taken not to be inverted by it."]}, "run_times": {"relaxation_and_ground_state": ["The learned potential PET-OMat, first guess at the structure, which DFT may not use (14 atoms): 10 s on 4 vCPUs (AMD EPYC).", "r²SCAN+rVV10 single point (14 atoms, 24 k-points, spin-polarised): 35 s on 4 vCPUs (Intel Xeon).", "r²SCAN+rVV10 single point, 24 runs (spin-polarised): from 12 s (14 atoms, 72 k-points, light settings) to 45 s (14 atoms, 96 k-points) on 16 vCPUs (Intel Xeon), summing to 8.9 min.", "r²SCAN+rVV10 relaxation (14 atoms, 54 k-points, spin-polarised, 7 steps): 40 s on 16 vCPUs (Intel Xeon).", "r²SCAN+rVV10 single point, 2 runs (spin-polarised, light settings): 28 s (14 atoms, 60 k-points) and 55 s (28 atoms, 30 k-points) on 16 vCPUs (Intel Xeon).", "r²SCAN+rVV10 single point with band energies, 3 runs (14 atoms, spin-polarised): from 28 s (30 k-points, bands at 13 k-points) to 92 s (96 k-points, bands at 126 k-points) on 16 vCPUs (Intel Xeon), summing to 2.9 min.", "r²SCAN+rVV10+SOC single point with band energies, 2 runs (14 atoms, 30 k-points): 37 s (bands at 13 k-points) and 47 s (with a search for the band edges over many further k-points) on 16 vCPUs (Intel Xeon).", "Together these used 4.1 vCPU-hours."]}}